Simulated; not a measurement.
{"series": "In in diamond", "what_changes": "the dopant's concentration, and with it the shape of its ordered array", "about": "These values are gathered from the members' own records, and the series may have further members that aren't given here. A pair of members is compared in the methods that have both. The methods disagree on it if two put it in opposite orders, each by more than any stated margin, and it's otherwise too close to tell if one is within that margin. Signs are counted likewise. A percentage is null where the mean size is within the margin. Agreement between methods doesn't show that they're right.", "quantities": [{"quantity": "free electrons for each dopant, with holes negative", "methods_and_checks": ["Plane-wave PAW calculations in VASP 6.6.1 (our patched build) of ordered supercells with the undoped lattice, on r²SCAN's structures (with rVV10 in a layered host), with no spin–orbit coupling. Our own script unfolds their bands onto the host's."], "members": [{"member": "0.781% of the C sites (1.4×10²¹ cm⁻³)", "note": "In HSE06, r²SCAN, TASK and LAK it has a moment. In HSE06, r²SCAN, TASK and LAK a band edge isn't well defined.", "HSE06": 0.0, "r²SCAN": 0.0, "TASK": 0.0, "LAK": 0.0}, {"member": "1.56% of the C sites (2.8×10²¹ cm⁻³)", "note": "In HSE06, r²SCAN, TASK and LAK it has a moment. In TASK its carriers are neither clearly free nor clearly bound. In HSE06, r²SCAN, TASK and LAK a band edge isn't well defined.", "HSE06": 0.0, "r²SCAN": 0.0, "LAK": 0.0}, {"member": "3.12% of the C sites (5.5×10²¹ cm⁻³)", "note": "In HSE06, r²SCAN, TASK and LAK its carriers are neither clearly free nor clearly bound. In HSE06, r²SCAN, TASK and LAK a band edge isn't well defined."}], "agreement": {"margin": 0.15, "all methods": {"on_each_member's_sign": {"agree": 0, "disagree": 0, "too_close_to_tell": 2}, "on_each_pair's_order": {"agree": 0, "disagree": 0, "too_close_to_tell": 1}}, "r²SCAN against HSE06": {"on_each_member's_sign": {"agree": 0, "disagree": 0, "too_close_to_tell": 2}, "on_each_pair's_order": {"agree": 0, "disagree": 0, "too_close_to_tell": 1}, "mean_difference": 0.0, "mean_absolute_difference_as_percent_of_the_mean_size": null, "mean_absolute_difference_in_changes_between_members_as_percent_of_their_mean_size": null}, "LAK against HSE06": {"on_each_member's_sign": {"agree": 0, "disagree": 0, "too_close_to_tell": 2}, "on_each_pair's_order": {"agree": 0, "disagree": 0, "too_close_to_tell": 1}, "mean_difference": 0.0, "mean_absolute_difference_as_percent_of_the_mean_size": null, "mean_absolute_difference_in_changes_between_members_as_percent_of_their_mean_size": null}}}, {"quantity": "the lattice's mean linear strain over the dopants' density, in Å³", "methods_and_checks": ["r²SCAN in VASP 6.6.1 (our patched build): the stress of an ordered supercell, relaxed at the undoped lattice, over the host's stiffness. Against measured lattices, for 17 dopants in Si, Ge, diamond, GaAs, GaSb and two oxides, the median error in the strain over the dopants' density was 0.25 Å³, or 9%, with every sign right, which passed our check. In those oxides, Nb's in SrTiO₃ was 1% too large, and Sn's in In₂O₃ 37% too small. It has no layered host."], "members": [{"member": "0.781% of the C sites (1.4×10²¹ cm⁻³)", "note": "In HSE06, r²SCAN, TASK and LAK it has a moment. In HSE06, r²SCAN, TASK and LAK a band edge isn't well defined.", "r²SCAN": 5.57}, {"member": "1.56% of the C sites (2.8×10²¹ cm⁻³)", "note": "In HSE06, r²SCAN, TASK and LAK it has a moment. In TASK its carriers are neither clearly free nor clearly bound. In HSE06, r²SCAN, TASK and LAK a band edge isn't well defined.", "r²SCAN": 5.56}, {"member": "3.12% of the C sites (5.5×10²¹ cm⁻³)", "note": "In HSE06, r²SCAN, TASK and LAK its carriers are neither clearly free nor clearly bound. In HSE06, r²SCAN, TASK and LAK a band edge isn't well defined.", "r²SCAN": 5.57}]}]}